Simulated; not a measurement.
{"formula": "ZnSe", "space_group": "P6_3mc", "property": "Seebeck coefficient against doping and temperature", "of": {"carriers": "holes"}, "method": {"name": "Boltzmann equation at a constant relaxation time, on HSE06's bands with spin–orbit coupling, as our own script fitted them to its levels and r²SCAN's", "program": "The DFT code and BoltzTraP2 26.3.1", "known_error": "In our only tests with gaps over 1 eV in r²SCAN, on three oxides and TiCoSb, whose gaps reach 2.2 eV, it fell short of all 14 measured coefficients, typically by a third. Our checks add no k-points between the lines that a note describes, so a value can occasionally be off by several times what they show, above all where many bands cross near an edge, as in a supercell."}, "notes": ["Each mass is that of one parabolic band with as many holes and the same conductivity or Seebeck coefficient.", "The values without an axis are for grains of all orientations side by side.", "While one sign of carrier conducts, the coefficient depends on how the relaxation time changes with energy, and not on its length. The second set of values has scattering in proportion to the density of states, which in doped crystals missed measurements by more, nearly always falling short, and sometimes had the wrong sign.", "Doping only moves the Fermi level in the static crystal's bands, which is crude at 10²¹ per cm³. Phonon drag and polarons are left out, and whether the crystal can be so doped or so heated isn't calculated.", "The remaining notes are on the crystal's structure and ground state.", "A crystal with this formula and space group has been made, but this one began from another, predicted structure, and needn't have the same arrangement of atoms.", "The gap in r²SCAN is typically 20 to 30% too narrow, by our tests."], "caution": "Some of these results are doubtful; see the notes after them.", "values": {"net_doping_per_cm3": [1e+18, 1e+19, 1e+20, 1e+21], "seebeck_coefficient_microvolt_per_K": {"300 K": [497, 302, 125, 33], "600 K": [585, 387, 197, 71], "900 K": [643, 445, 252, 108]}, "seebeck_coefficient_with_scattering_by_density_of_states_microvolt_per_K": {"300 K": [442, 250, 87, 4], "600 K": [531, 334, 147, 20], "900 K": [581, 383, 191, 43]}, "seebeck_coefficient_by_axis_microvolt_per_K": {"a": {"300 K": [496, 301, 127, 36], "600 K": [589, 392, 203, 76], "900 K": [650, 452, 260, 114]}, "c": {"300 K": [null, null, null, null], "600 K": [null, null, null, null], "900 K": [null, null, null, null]}}, "conductivity_over_relaxation_time_1e18_per_ohm_m_s": {"300 K": [0.036, 0.36, 3.5, 23], "600 K": [0.033, 0.33, 3.1, 22], "900 K": [0.029, 0.29, 2.8, 22]}, "conductivity_over_relaxation_time_by_axis_1e18_per_ohm_m_s": {"a": {"300 K": [0.036, 0.36, 3.4, 25], "600 K": [0.033, 0.33, 3.2, 25], "900 K": [0.03, 0.3, 2.9, 24]}, "c": {"300 K": [null, null, null, null], "600 K": [null, null, null, null], "900 K": [null, null, null, null]}}, "fermi_level_below_the_valence_band_top_eV": {"300 K": [-0.08, -0.02, 0.07, 0.3], "600 K": [-0.22, -0.1, 0.04, 0.29], "900 K": [-0.39, -0.21, -0.02, 0.27]}, "conductivity_mass_in_electron_masses": {"300 K": [0.78, 0.78, 0.81, 1.2], "600 K": [0.86, 0.87, 0.9, 1.3], "900 K": [0.97, 0.98, 1.0, 1.3]}, "seebeck_mass_in_electron_masses": {"300 K": [1.0, 1.0, 1.0, 1.1], "600 K": [1.0, 1.0, 1.0, 1.2], "900 K": [1.1, 1.1, 1.1, 1.3]}, "highest_power_factor_over_relaxation_time_1e10_W_per_m_K2_s": {"300 K": 5.5, "600 K": 13, "900 K": 26}, "doping_at_that_power_factor_per_cm3": {"300 K": 7e+19, "600 K": 2e+20, "900 K": 1e+21}, "seebeck_coefficient_at_that_power_factor_microvolt_per_K": {"300 K": 146, "600 K": 152, "900 K": 108}, "gap_of_these_bands_eV": 2.31}, "structure": {"cell": {"a": 4.005, "c": 19.65}, "sites": [["Zn", "2a", 0, 0, 0], ["Zn", "2b", "1/3", "2/3", 0.1669], ["Zn", "2b", "1/3", "2/3", 0.8333], ["Se", "2a", 0, 0, 0.1251], ["Se", "2b", "1/3", "2/3", 0.2917], ["Se", "2b", "1/3", "2/3", 0.9581]], "relaxed_in": "r²SCAN", "starting_structure": "a calculated one from the Alexandria database"}, "ground_state": {"method": "r²SCAN", "program": "dft", "energy_above_hull_meV_per_atom": 0, "magnetic_order": "none"}, "notes_on_the_results": {"notes": ["The bands are r²SCAN's, corrected by a fit to HSE06's own levels at 34 k-points. Near the edges the fit misses a point that is left out of it by about 2 meV, on average.", "The bands have a gap of 2.31 eV, against a gap of 1.76 eV in r²SCAN with spin–orbit coupling.", "The sums count the calculated bands' states within 1.2 eV of the band edges, with BoltzTraP2's limit on the Fermi function's argument (fd._FD_XMAX) set to 60. For the second set, our script finds the mean squared velocity at each energy in bins of 0.005 meV, on up to eight randomly shifted k-meshes.", "BoltzTraP2 interpolated the bands from 138 k-points that symmetry leaves distinct, and misses further points near the edges by about 2 meV. The crystal's lattice planes lie up to 19.7 Å apart, so each k-point near a band edge was put on a line of 16 across the zone, at right angles to those planes. As a check, the sums were repeated with lines of half as many, and with a Fourier series that is smoother from one line to the next, each time with other random shifts. That changes the given tables of Seebeck coefficients and conductivities by 4% or less, with a coefficient's size taken as at least 86 μV/K and at most 500. Any that it changes by over 5%, or doesn't give, is null, as is an axis's coefficient wherever its conductivity is. So is any mass or power factor that rests on one, or itself changes by over 10%, or whose best doping isn't settled.", "The highest power factor is sought among the dopings of 10¹⁷ to 10²¹ per cm³ that give the coefficient the carriers' own sign, and leave the Fermi level within 0.5 eV of the gap. At 900 K it is still rising at one of those limits."]}, "run_times": {"this_property": ["r²SCAN+SOC single point with band energies, 5 runs (12 atoms, 72 k-points): from 16 s (bands at 3 k-points) to 60 s (bands at 35 k-points) on 16 vCPUs (Intel Xeon), summing to 3.0 min.", "Gaussian-process model of a hybrid's correction to the bands, 3 runs: 1 s each on 4 vCPUs (AMD EPYC), summing to 3 s.", "HSE06+SOC single point with band energies, 3 runs (12 atoms, 16 k-points, light settings): from 3.3 min (bands at 9 k-points) to 5.7 min (bands at 12 k-points) on 32 vCPUs (Intel Xeon), summing to 13 min.", "r²SCAN+SOC single point with band energies, 2 runs (12 atoms, 72 k-points, bands at 46 k-points): 1.7 to 1.8 min each on 16 vCPUs (Intel Xeon).", "BoltzTraP2, band interpolation and Boltzmann transport, 3 runs (12 atoms, 36 bands): from 30 s (82 irreducible k-points) to 2.1 min (138 irreducible k-points) on 4 vCPUs (AMD EPYC), summing to 4.2 min.", "Together these used 8.8 vCPU-hours."]}}